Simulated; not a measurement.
{"formula": "SrPt2Al9", "space_group": "I4_1/amd", "property": "electric field gradients and quadrupole couplings", "method": {"name": "r²SCAN", "program": "dft", "known_error": "These runs use's own PAW data, which differ from the ground state's."}, "notes": ["The gradients are for atoms at rest. Vzz is the tensor's principal value of largest size. A coupling is the size of eQVzz/h, for the isotope's tabulated quadrupole moment Q (Stone, IAEA, INDC(NDS)-0833, 2021). A site's number counts its element's sites in the structure's order.", "Spin–orbit coupling is left out, which can move the gradients at and beside Pt. In our tests it moved some heavy elements' by next to nothing, and Bi's in Bi₂Se₃ by over half.", "We haven't compared a gradient at Pt with measurement, so the known error doesn't cover it."], "caution": "Some of these results are doubtful; see the notes after them.", "structure": {"origin_choice": 2, "cell": {"a": 10.733, "c": 7.194}, "sites": [["Sr", "4a", 0, 0.75, 0.125], ["Pt", "8d", 0, 0, 0.5], ["Al", "4b", 0, 0.25, 0.375], ["Al", "32i", 0.1225, 0.0479, 0.1837]], "relaxed_in": "r²SCAN", "starting_structure": "a calculated one from the Alexandria database"}, "values": {"sites": {"Sr": {"Vzz_1e21_V_per_m2": -0.52, "asymmetry": 0.0, "isotope": "87Sr", "quadrupole_coupling_size_MHz": 3.83, "highest_NQR_line_MHz": 0.639}, "Pt": {"Vzz_1e21_V_per_m2": 9.14, "asymmetry": 0.62, "Vzz_axis": "at 62° to its shortest bond (to Al)"}, "Al1": {"Vzz_1e21_V_per_m2": 0.14, "asymmetry": 0.0, "isotope": "27Al", "quadrupole_coupling_size_MHz": 0.493, "highest_NQR_line_MHz": 0.148}, "Al2": {"Vzz_1e21_V_per_m2": 1.04, "asymmetry": 0.86, "isotope": "27Al", "quadrupole_coupling_size_MHz": 3.67, "highest_NQR_line_MHz": 0.994}}}, "ground_state": {"method": "r²SCAN", "program": "dft", "energy_above_hull_meV_per_atom": 59, "magnetic_order": "none"}, "notes_on_the_results": {"notes": ["By Löwdin's projections in the DFT code, Pt's d orbitals hold 8.99 electrons, and dxy + dx²−y² − (dxz + dyz)/2 − dz² is −0.07, with z along the axis of Vzz. These counts move charge from anions to cations, so they compare only between sites with like neighbours, and to about 0.03 electron. A positive imbalance makes Vzz more positive, but uneven p orbitals, which aren't counted, often outweigh it.", "The gradient at Pt is what is left of large parts that cancel.", "At Sr, Al1 and Al2, a coarser mesh of k-points may change the gradient by up to a quarter, or by 0.04 × 10²¹ V/m² where it is small.", "Where the asymmetry is near 1, Vzz's sign and axis say little."]}, "run_times": {"this_property": ["r²SCAN single point with electric field gradients (24 atoms, 500 k-points): 1.7 min on 4 vCPUs (Intel Xeon).", "r²SCAN single point with electric field gradients on a coarser k-mesh as a check (24 atoms, 256 k-points): 72 s on 4 vCPUs (Intel Xeon).", "r²SCAN single point (24 atoms, 256 k-points): 16 s on 16 vCPUs (AMD EPYC).", "Together these used 16 vCPU-minutes."]}}